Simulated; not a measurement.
{"formula": "Ti3AgZn4", "space_group": "Pmmm", "property": "plasma frequency and Fermi velocity", "method": {"name": "r²SCAN", "program": "The DFT code and BoltzTraP2 26.3.1", "known_error": "In our tests on 28 metals, its plasma frequencies missed the measured ones by 13% in the median and were mostly too high, most of all in the magnets Fe and FeSn, at 1.7 and 2.6 times the measured."}, "notes": ["BoltzTraP2 interpolated the bands from 994 irreducible k-points. The sums over the Fermi surface are at 300 K, without spin–orbit coupling. The plasma frequency is Drude's, unscreened. All electrons are taken to have one mean free path λ, which isn't calculated. Correlations that make electrons heavier are left out.", "These are the figures of the magnetic order that is given, and can change much with that order.", "The remaining notes are on the crystal's structure and ground state.", "r²SCAN can give a metal moments that are too large, or that the real one lacks, and can choose the wrong order."], "structure": {"cell": {"a": 3.272, "b": 4.366, "c": 8.672}, "sites": [["Ti", "1a", 0, 0, 0], ["Ti", "2r", 0, 0.5, 0.245], ["Ag", "1c", 0, 0, 0.5], ["Zn", "1f", 0.5, 0.5, 0], ["Zn", "1h", 0.5, 0.5, 0.5], ["Zn", "2s", 0.5, 0, 0.2553]], "relaxed_in": "r²SCAN", "starting_structure": "a calculated one from the Alexandria database"}, "values": {"plasma_frequency_eV": 2.24, "rms_fermi_velocity_1e5_m_per_s": 2.22, "resistivity_times_mean_free_path_1e-16_ohm_m2": 24.0, "lowest_plasma_frequency_eV": 1.86, "highest_plasma_frequency_eV": 2.58, "resistivity_times_mean_free_path_along_best_axis_1e-16_ohm_m2": 18.1, "resistivity_times_mean_free_path_along_worst_axis_1e-16_ohm_m2": 31.8}, "ground_state": {"method": "r²SCAN", "program": "dft", "energy_above_hull_meV_per_atom": 102, "magnetic_order": "antiferromagnetic"}, "notes_on_the_results": {"notes": ["The plasma frequency is 2.58 eV along a, 2.22 along b and 1.86 along c, with a root mean square of 2.24. On their own k-mesh, these sums have 0.60 states per eV and atom at the Fermi level.", "The resistivity times λ is 18.1 × 10⁻¹⁶ Ω m² along a, 26.1 along b and 31.8 along c, with a harmonic mean of 24.0."]}, "run_times": {"this_property": ["r²SCAN single point with band energies, 8 runs (16 atoms, 384 k-points, spin-polarised): from 39 s (bands at 152 k-points) to 1.7 min (bands at 320 k-points) on 16 vCPUs, summing to 9.9 min.", "BoltzTraP2, band interpolation and Boltzmann transport, 4 runs (16 atoms, 16 bands): from 4 s (65 irreducible k-points) to 9 s (994 irreducible k-points) on 4 vCPUs (Intel Xeon), summing to 22 s.", "Together these used 2.7 vCPU-hours."]}}